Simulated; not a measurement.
{"formula": "Sr2B5O9(OH)·H2O", "space_group": "P1", "property": "surface energy and band edges", "of": {"face": "(1 0 -2)", "terminations": ["O (out of OH), with BO at 0.14 Å, B3O4H3 (out of B3O6H5) at 0.46 Å and 2 O at 1.00 Å beneath it as cut", "O2H2 (out of B3O6H5), with H (out of OH) at 0.46 Å and O at 1.10 Å beneath it as cut"]}, "method": {"name": "r²SCAN on a slab", "program": "dft"}, "notes": ["The cut isn't flat, but goes round some atoms.", "The cut breaks 11.1 Sr–O (2.52 to 2.79 Å) and 3.7 B–O (1.47 to 1.51 Å) bonds per nm², for the two new faces together.", "The slab's two sides differ, so its energy and stress are their means, and any pair of numbers is in the order of the terminations.", "The slab is bare and stoichiometric. A learned potential (PET-OMat) chose its cut.", "The remaining notes are on the crystal's structure and ground state.", "The gap in r²SCAN is typically 20 to 30% too narrow, by our tests."], "caution": "Some of these results are doubtful; see the notes after them.", "structure": {"cell": {"a": 6.495, "b": 6.512, "c": 11.329, "alpha": 88.33, "beta": 86.12, "gamma": 61.37}, "sites": [["Sr", "1a", 0, 0, 0], ["Sr", "1a", 0.0033, 0.813, 0.4759], ["Sr", "1a", 0.4132, 0.9532, 0.6879], ["Sr", "1a", 0.4126, 0.4544, 0.1946], ["H", "1a", 0.925, 0.6468, 0.7259], ["H", "1a", 0.9633, 0.2597, 0.2273], ["H", "1a", 0.8685, 0.2076, 0.7617], ["H", "1a", 0.8976, 0.7481, 0.2353], ["H", "1a", 0.9232, 0.9395, 0.7349], ["H", "1a", 0.9198, 1.0316, 0.233], ["B", "1a", 0.3119, 0.3432, 0.9563], ["B", "1a", 0.353, 0.1617, 0.4163], ["B", "1a", 0.4028, 0.4138, 0.7477], ["B", "1a", 0.4158, 0.9181, 0.2393], ["B", "1a", 0.4949, 0.6029, 0.9089], ["B", "1a", 0.493, 0.4109, 0.5218], ["B", "1a", 0.5301, 0.9153, 0.0144], ["B", "1a", 0.5754, 0.7247, 0.4329], ["B", "1a", 0.8715, 0.5236, 0.9949], ["B", "1a", 0.9055, 0.3313, 0.4746], ["O", "1a", 0.0163, 0.7919, 0.2487], ["O", "1a", 0.0963, 0.3571, 0.0148], ["O", "1a", 0.1381, 0.1691, 0.4789], ["O", "1a", 0.3097, 0.3139, 0.8276], ["O", "1a", 0.3185, 0.5623, 0.9772], ["O", "1a", 0.3363, 0.1367, 0.2852], ["O", "1a", 0.3727, 0.372, 0.4266], ["O", "1a", 0.3987, 0.3584, 0.6333], ["O", "1a", 0.4004, 0.881, 0.1228], ["O", "1a", 0.4413, 0.8475, 0.9156], ["O", "1a", 0.441, 0.6571, 0.5192], ["O", "1a", 0.497, 0.5499, 0.7811], ["O", "1a", 0.5033, 0.7252, 0.3109], ["O", "1a", 0.5109, 0.1457, 0.0079], ["O", "1a", 0.5511, 0.9525, 0.4603], ["O", "1a", 0.7306, 0.4449, 0.9512], ["O", "1a", 0.7499, 0.2541, 0.5118], ["O", "1a", 0.7867, 0.7529, 0.0234], ["O", "1a", 0.8305, 0.5535, 0.4344], ["O", "1a", 0.8507, 0.2111, 0.2076], ["O", "1a", 0.8512, 0.7934, 0.6846], ["O", "1a", 0.9887, 0.0471, 0.7706]], "relaxed_in": "r²SCAN", "starting_structure": "a measured one from the Crystallography Open Database", "slab": {"atoms": 210, "thickness_A": 19.5, "surface_cell": {"a": 6.51, "b": 16.56, "gamma": 89.9}}}, "values": {"mean_surface_energy_J_per_m2": null, "ionisation_energy_eV": null, "electron_affinity_eV": null}, "ground_state": {"method": "r²SCAN", "program": "dft", "energy_above_hull_meV_per_atom": 0, "magnetic_order": "none"}, "notes_on_the_results": {"notes": ["As cut, the slab has an electric field inside, from a polar cut or from charge that passes between its sides, and it wasn't relaxed. Another termination of this face needn't have one. Such a field tilts a slab's levels, and makes its energy depend on its thickness. So its figures are unreliable, and none is given as a value."], "on_the_method": {"known_error": "None applies, since it gives no value."}}, "run_times": {"this_property": ["The learned potential PET-OMat, first guess at the structure, which DFT may not use (42 atoms): 25 s on 4 vCPUs (AMD EPYC).", "The learned potential PET-OMat, screening and relaxations of candidate slabs, 7 runs: from 3.5 min (at most 128 atoms, 1 face) to 22 min (at most 128 atoms, 13 faces) on 16 vCPUs (AMD EPYC), summing to 59 min.", "r²SCAN single point, 30 runs: from 15 s (42 atoms, 40 k-points) to 13 min (210 atoms, 45 k-points, cell with vacuum) on 16 vCPUs, summing to 90 min.", "r²SCAN single point with band energies, 2 runs (42 atoms, bands at 1 k-point): 11 s (24 k-points) and 11 s (18 k-points) on 16 vCPUs (AMD EPYC).", "HSE06 single point with band energies (42 atoms, 18 k-points, bands at 2 k-points): 41 s on 16 vCPUs (Intel Xeon).", "Together these used 40 vCPU-hours.", "These runs were for 10 cuts of its faces together."]}}